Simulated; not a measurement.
{"material": "amorphous SiO₂/largely crystalline HfO₂ with an oxide layer of 50% C and 50% Dy", "family": "dipole layers between amorphous silica and largely crystalline hafnia", "design": {"dopant": "Dy", "codopant": "C", "share": 50}, "added_cations_1e14_per_cm2": {"C": 3.63, "Dy": 3.63}, "method": "Learned potentials made this structure. NEP89 quenched the two films, and PET-MAD relaxed them, and then, with every mass set to 25 u, melted the middle of the stack at 5000 K, held it at 3200 K for 4.5 ps, cooled it to 1400 K in 9 ps and then to 100 K, and relaxed it. r²SCAN in our DFT code at 500 eV (PAW, Γ point, dipole correction) then relaxed it for up to 12 steps, towards 0.12 eV/Å. Atoms tagged 0 stayed where the potentials put them, and those tagged 2 moved as one body. The undoped stacks' and crystalline oxides' values were calculated beforehand in our DFT code, with the same PAW files. A threshold shift is the vacuum step of a blank, which is the same stack with a layer of HfO₂, less this stack's. The learned potential is poor for open 4f shells, so it melted Y in place of Dy, and only the DFT relaxation tells the two apart. There Dy is trivalent, with its 4f electrons held in the core, so their levels are left out of the gap. In trials with C alone, no chain of bonds joined the silica to the hafnia in 12 of 16 cells. The shift of such a cell is that of two separate faces with the oxide between them, and not of a bonded gate stack. About half of the carbon was free CO₂.", "check_against_measurements": "This method missed its check: for six elements, differences between mean shifts were 0.32 V off, where 0.25 was allowed and predicting no change gives 0.44. That supports a large change's direction, and not its size. The other quantities are unchecked. No measured shift was compared for C. Measured with Dy alone, in other stacks: about −0.25 V from a 1 nm cap, of which an unknown share reached the interface (Van Elshocht et al., Journal of Vacuum Science and Technology B 27, 209, 2009).", "limits": "There is no silicon channel, gate metal or fixed charge, and the layer was put at the interface by hand. The potentials have no explicit long-range electrostatics. PET-MAD's energies favour large dipoles more than r²SCAN's do, so it probably exaggerates differences between layers. The slab's free faces can set its gap. The melt's height is fixed by an assumed volume for each oxide, which the added thickness mostly repeats.", "note": "This is one small glass. Its step scatters from glass to glass by 0.6 to 1.2 V, depending on the layer, so only the mean of many is a prediction. A state's shares are as our DFT code divides it among the atoms, and another division would give other shares.", "caution": "Some of these results are doubtful; see the notes after them.", "zero_of_the_shifts": "The blank only adds HfO₂ to HfO₂, which should shift nothing, yet its vacuum step lies 0.26 ± 0.05 V from that of the stack with no layer, for an unknown cause. So the zero of these shifts is unsure by about that much, and those from the blank were mostly more negative than the measured ones.", "threshold_shift_of_all_cells_V": {"mean": -0.302, "standard_error": 0.087, "cells": 124, "mean_from_the_stack_with_no_layer": -0.033}, "r2SCAN": {"vacuum_step_hafnia_less_silica_eV": -0.075, "slab_gap_eV": 4.296, "highest_filled_state_shares": {"O": 0.95, "Si": 0.0, "Hf": 0.04, "C": 0.01, "Dy": 0.01}, "lowest_empty_state_shares": {"O": 0.47, "Si": 0.02, "Hf": 0.4, "C": 0.01, "Dy": 0.1}, "threshold_shift_V": -0.699, "largest_force_left_eV_per_angstrom": 0.425, "dopants": {"C": {"effective_coordination_number": 2.89, "oxygen_bond_angstrom": 1.281, "share_of_its_oxygens_on_Si": 0.08, "share_of_its_oxygens_on_Hf": 0.42}, "Dy": {"effective_coordination_number": 5.53, "oxygen_bond_angstrom": 2.262, "share_of_its_oxygens_on_Si": 0.21, "share_of_its_oxygens_on_Hf": 0.63}}, "Si_O_Si_bridges": 46, "oxygens_on_one_Si": 4, "O_O_bonds": 0}, "structure_from_the_learned_potentials": {"cell_angstrom": [10.5, 10.5, 30.0], "elements": "O O O O O O Si O O O O Si O Si O O O O O O Si Si O O O Si O O Si Si O O Si O O O Si Si O O O Si O Si O Si O O O O O Si Si Si O O Si Si O Si O Si O Si O O O Si O O O Si O O O Hf O O O Hf Hf Hf O O O Hf Hf O O O O O O O O O O O Hf O O Hf O Hf O Hf O O Hf Hf O O Hf O O Hf Hf Hf O O O O O Hf Hf Hf O O O O O O Hf O O O Hf Hf O O Hf Hf O O O O C O C O O C O O C O O O O Dy Dy Dy O Dy O O", "tags": "1000110101101101010001000110101111010011010010111001100011011011001000101211222212112122121222211111122121122121211221122221211112122112111222121111111111111111111111", "positions_angstrom": [[0.22, 4.827, 12.873], [0.661, 9.747, 8.292], [6.392, 0.08, 6.027], [7.056, 6.276, 7.917], [8.918, 0.614, 11.648], [6.693, 4.241, 9.822], [3.548, 4.322, 8.539], [7.95, 4.244, 15.952], [1.014, 5.761, 5.669], [0.65, 0.998, 10.178], [3.467, 7.051, 14.788], [2.032, 4.522, 5.968], [3.221, 5.427, 12.662], [6.25, 9.112, 9.993], [0.21, 8.219, 6.174], [8.673, 1.84, 9.467], [8.786, 9.761, 7.017], [3.628, 5.154, 9.938], [6.623, 9.384, 8.442], [3.448, 2.837, 9.186], [7.683, 5.137, 8.848], [2.872, 6.864, 13.322], [4.848, 4.446, 7.57], [6.923, 8.059, 6.092], [3.56, 4.6, 5.316], [0.755, 6.74, 9.521], [4.84, 3.621, 11.654], [0.083, 6.417, 8.081], [1.535, 10.312, 9.559], [8.781, 2.547, 8.042], [7.44, 8.135, 10.612], [2.138, 3.496, 11.489], [3.173, 8.266, 10.628], [3.416, 7.852, 12.167], [0.452, 0.403, 5.914], [10.05, 3.059, 11.231], [10.4, 6.648, 6.471], [6.131, 1.59, 6.595], [0.733, 5.358, 10.369], [9.14, 6.988, 12.379], [1.228, 3.154, 5.519], [0.672, 4.171, 11.468], [7.602, 1.926, 7.154], [0.953, 1.858, 6.48], [10.208, 7.818, 10.208], [5.069, 4.354, 5.963], [8.579, 5.874, 9.979], [4.706, 8.549, 10.086], [7.043, 2.416, 11.808], [2.431, 1.623, 7.09], [10.278, 2.245, 7.534], [9.741, 1.596, 10.654], [7.305, 0.84, 11.868], [3.51, 1.493, 8.282], [5.62, 2.829, 5.643], [5.017, 1.381, 7.748], [8.79, 7.253, 10.768], [6.431, 3.888, 11.426], [8.871, 6.285, 5.984], [3.48, 4.421, 11.42], [2.286, 7.316, 9.576], [7.275, 6.494, 6.326], [6.951, 5.048, 12.404], [10.332, 6.301, 13.368], [2.263, 4.556, 7.58], [8.531, 4.134, 7.91], [6.386, 10.497, 10.836], [10.399, 9.663, 6.847], [6.222, 5.468, 5.571], [3.064, 0.186, 9.091], [3.984, 3.118, 17.879], [7.186, 9.444, 6.906], [9.882, 9.635, 17.616], [3.97, 10.269, 24.671], [0.303, 3.946, 20.491], [0.529, 5.385, 19.05], [9.207, 2.623, 22.67], [7.467, 7.829, 24.626], [7.473, 10.272, 24.674], [5.718, 3.87, 24.254], [5.781, 5.368, 20.497], [7.469, 1.212, 23.149], [6.104, 5.756, 18.667], [4.489, 3.855, 20.501], [3.968, 2.576, 24.621], [8.027, 9.365, 16.974], [3.973, 6.457, 23.148], [9.22, 0.093, 22.86], [1.696, 9.469, 19.76], [3.967, 5.02, 24.679], [0.388, 1.438, 21.041], [2.213, 2.616, 22.669], [0.473, 5.016, 24.684], [9.215, 7.87, 22.668], [5.722, 0.094, 22.857], [1.977, 6.83, 18.84], [3.863, 8.338, 17.361], [7.366, 6.887, 21.018], [2.525, 7.748, 20.503], [6.974, 8.644, 18.528], [2.256, 4.158, 18.819], [5.722, 9.122, 24.246], [5.716, 2.62, 22.666], [3.48, 0.128, 19.253], [7.468, 5.021, 24.683], [9.159, 7.584, 20.483], [9.291, 1.734, 18.897], [0.463, 2.574, 24.624], [9.217, 3.871, 24.258], [5.755, 2.287, 20.422], [5.721, 5.341, 22.864], [7.516, 1.33, 21.082], [7.47, 6.46, 23.154], [4.143, 8.958, 20.214], [7.051, 0.275, 13.405], [2.224, 9.119, 24.247], [0.474, 6.454, 23.151], [7.978, 2.559, 17.448], [5.554, 9.198, 16.22], [2.229, 7.866, 22.662], [7.462, 2.578, 24.627], [3.977, 7.827, 24.619], [9.221, 5.344, 22.872], [0.026, 0.116, 19.259], [3.97, 1.208, 23.146], [8.957, 2.872, 20.572], [0.478, 6.702, 20.932], [7.344, 4.042, 20.917], [6.715, 2.848, 18.788], [0.478, 7.825, 24.618], [6.637, 8.576, 13.389], [2.221, 5.338, 22.861], [9.221, 9.123, 24.252], [0.567, 5.683, 16.889], [9.162, 9.487, 20.28], [0.471, 10.266, 24.677], [9.091, 5.802, 16.829], [2.024, 2.695, 20.462], [4.044, 6.472, 21.052], [2.218, 0.09, 22.858], [0.469, 1.206, 23.151], [2.219, 3.87, 24.254], [7.687, 7.205, 16.309], [5.722, 7.869, 22.662], [6.016, 5.212, 15.332], [1.847, 1.378, 18.96], [3.329, 4.132, 17.949], [1.221, 7.119, 13.505], [7.279, 9.55, 13.877], [8.136, 9.414, 14.79], [3.533, 5.227, 17.255], [6.604, 4.138, 15.733], [9.459, 6.209, 14.713], [6.138, 3.041, 15.995], [4.502, 9.41, 16.881], [2.016, 9.406, 10.801], [4.002, 0.032, 17.193], [3.682, 1.402, 20.936], [5.477, 0.524, 19.453], [7.334, 6.505, 13.899], [5.641, 6.885, 17.058], [2.267, 6.916, 16.619], [9.292, 4.234, 18.171], [6.315, 9.306, 20.438], [7.685, 0.757, 16.832], [9.453, 6.745, 18.683]]}, "structure_after_r2SCAN": {"cell_angstrom": [10.5, 10.5, 30.0], "elements": "O O O O O O Si O O O O Si O Si O O O O O O Si Si O O O Si O O Si Si O O Si O O O Si Si O O O Si O Si O Si O O O O O Si Si Si O O Si Si O Si O Si O Si O O O Si O O O Si O O O Hf O O O Hf Hf Hf O O O Hf Hf O O O O O O O O O O O Hf O O Hf O Hf O Hf O O Hf Hf O O Hf O O Hf Hf Hf O O O O O Hf Hf Hf O O O O O O Hf O O O Hf Hf O O Hf Hf O O O O C O C O O C O O C O O O O Dy Dy Dy O Dy O O", "tags": "1000110101101101010001000110101111010011010010111001100011011011001000101211222212112122121222211111122121122121211221122221211112122112111222121111111111111111111111", "positions_angstrom": [[0.106, 4.827, 12.836], [0.661, 9.747, 8.292], [6.392, 0.08, 6.027], [7.056, 6.276, 7.917], [8.894, 0.672, 11.667], [6.672, 4.242, 9.784], [3.548, 4.322, 8.539], [7.616, 4.108, 15.642], [1.014, 5.761, 5.669], [0.631, 1.0, 10.177], [3.37, 6.981, 14.771], [2.032, 4.522, 5.968], [3.107, 5.396, 12.642], [6.238, 9.146, 9.997], [0.21, 8.219, 6.174], [8.653, 1.805, 9.443], [8.786, 9.761, 7.017], [3.596, 5.161, 9.931], [6.623, 9.384, 8.442], [3.448, 2.837, 9.186], [7.683, 5.137, 8.848], [2.753, 6.81, 13.319], [4.848, 4.446, 7.57], [6.923, 8.059, 6.092], [3.56, 4.6, 5.316], [0.752, 6.779, 9.512], [4.817, 3.654, 11.644], [0.083, 6.417, 8.081], [1.527, 10.323, 9.558], [8.781, 2.547, 8.042], [7.43, 8.163, 10.586], [2.086, 3.485, 11.457], [3.148, 8.282, 10.637], [3.271, 7.815, 12.173], [0.452, 0.403, 5.914], [10.014, 3.105, 11.122], [10.4, 6.648, 6.471], [6.131, 1.59, 6.595], [0.745, 5.423, 10.393], [9.099, 7.048, 12.328], [1.228, 3.154, 5.519], [0.634, 4.196, 11.443], [7.602, 1.926, 7.154], [0.953, 1.858, 6.48], [10.191, 7.856, 10.168], [5.069, 4.354, 5.963], [8.586, 5.889, 9.955], [4.697, 8.574, 10.145], [7.029, 2.478, 11.81], [2.431, 1.623, 7.09], [10.278, 2.245, 7.534], [9.721, 1.608, 10.637], [7.275, 0.901, 11.846], [3.51, 1.493, 8.282], [5.62, 2.829, 5.643], [5.017, 1.381, 7.748], [8.774, 7.281, 10.725], [6.408, 3.943, 11.401], [8.871, 6.285, 5.984], [3.434, 4.407, 11.405], [2.282, 7.36, 9.546], [7.275, 6.494, 6.326], [6.935, 5.156, 12.286], [10.174, 6.279, 13.361], [2.263, 4.556, 7.58], [8.531, 4.134, 7.91], [6.396, 10.565, 10.771], [10.399, 9.663, 6.847], [6.222, 5.468, 5.571], [3.064, 0.186, 9.091], [3.448, 3.13, 17.577], [7.186, 9.444, 6.906], [9.466, 9.615, 17.297], [3.412, 10.479, 24.321], [-0.188, 4.09, 20.265], [0.058, 5.544, 18.897], [8.648, 2.833, 22.319], [6.908, 8.039, 24.275], [6.914, 10.482, 24.323], [5.16, 4.08, 23.903], [5.243, 5.571, 20.158], [6.911, 1.422, 22.798], [5.513, 5.925, 18.31], [3.992, 4.036, 20.133], [3.41, 2.786, 24.27], [7.593, 9.214, 16.871], [3.414, 6.667, 22.797], [8.661, 0.303, 22.509], [1.344, 9.555, 19.113], [3.409, 5.23, 24.329], [-0.1, 1.6, 20.667], [1.654, 2.826, 22.318], [-0.085, 5.226, 24.333], [8.656, 8.08, 22.318], [5.163, 0.304, 22.506], [1.529, 6.882, 18.548], [3.41, 8.173, 17.186], [6.798, 7.034, 20.723], [1.98, 7.94, 20.178], [7.096, 8.828, 18.791], [1.744, 4.22, 18.525], [5.164, 9.332, 23.895], [5.157, 2.83, 22.315], [3.025, 0.296, 18.891], [6.91, 5.231, 24.333], [8.544, 7.866, 20.058], [8.771, 1.741, 18.525], [-0.095, 2.784, 24.274], [8.658, 4.081, 23.908], [5.254, 2.478, 20.042], [5.163, 5.551, 22.513], [6.991, 1.501, 20.73], [6.911, 6.67, 22.803], [3.602, 9.19, 20.033], [6.964, 0.28, 13.345], [1.665, 9.328, 23.896], [-0.085, 6.664, 22.8], [7.463, 2.388, 17.081], [5.28, 8.876, 16.292], [1.67, 8.076, 22.311], [6.904, 2.788, 24.276], [3.418, 8.037, 24.269], [8.663, 5.554, 22.521], [-0.343, 0.237, 18.864], [3.411, 1.418, 22.796], [8.449, 3.031, 20.133], [-0.068, 6.913, 20.581], [6.757, 4.142, 20.456], [6.163, 2.869, 18.304], [-0.08, 8.035, 24.267], [6.227, 8.668, 13.091], [1.663, 5.548, 22.51], [8.662, 9.333, 23.901], [0.076, 5.602, 16.763], [9.214, 9.668, 20.175], [-0.087, 10.475, 24.326], [8.596, 5.679, 16.712], [1.508, 2.807, 20.157], [3.49, 6.676, 20.701], [1.659, 0.3, 22.507], [-0.09, 1.416, 22.8], [1.661, 4.08, 23.903], [7.178, 7.057, 16.112], [5.164, 8.079, 22.311], [5.756, 5.07, 14.836], [1.396, 1.526, 18.602], [2.764, 4.134, 17.643], [1.105, 7.034, 13.65], [6.994, 9.492, 13.669], [7.818, 9.098, 14.547], [2.956, 5.194, 16.875], [6.319, 3.987, 15.249], [9.208, 6.222, 14.631], [5.816, 2.875, 15.394], [4.132, 9.182, 16.772], [2.001, 9.431, 10.808], [3.671, -0.147, 16.903], [3.188, 1.575, 20.599], [5.01, 0.621, 19.166], [7.169, 6.692, 13.793], [4.966, 6.535, 16.463], [1.69, 6.945, 16.385], [8.668, 4.226, 18.118], [5.688, 9.476, 20.395], [7.145, 0.558, 16.547], [8.961, 6.803, 18.383]]}, "notes_on_the_results": {"known_limit": "Where our DFT code holds a lanthanide's 4f shell in the core, it uses pslibrary's PAW files with an added f projector. That projector was set by agreement with VASP, so a repeat in VASP isn't wholly independent. "}, "run_times": ["melt and quench of 2 cells with the learned potential PET-MAD, 64 runs (166 atoms): 3,417 to 6,874 s each on 4 vCPUs (AMD EPYC, Intel Xeon).", "r²SCAN relaxation in our DFT code, 124 runs (166 atoms): 164 to 922 s each on 16 vCPUs (AMD EPYC, Intel Xeon).", "HSE06 single point in our DFT code, 4 runs (166 atoms): 474 to 797 s each on 16 vCPUs (AMD EPYC, Intel Xeon)."]}